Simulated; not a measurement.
{"formula": "Zr2TiIr2", "space_group": "Immm", "property": "plasma frequency and Fermi velocity", "method": {"name": "r²SCAN", "program": "The DFT code and BoltzTraP2 26.3.1", "known_error": "In our tests on 28 metals, its plasma frequencies missed the measured ones by 13% in the median and were mostly too high, most of all in the magnets Fe and FeSn, at 1.7 and 2.6 times the measured."}, "notes": ["BoltzTraP2 interpolated the bands from 2325 irreducible k-points. The sums over the Fermi surface are at 300 K, without spin–orbit coupling. The plasma frequency is Drude's, unscreened. All electrons are taken to have one mean free path λ, which isn't calculated. Correlations that make electrons heavier are left out."], "values": {"plasma_frequency_eV": 3.74, "rms_fermi_velocity_1e5_m_per_s": 3.26, "resistivity_times_mean_free_path_1e-16_ohm_m2": 12.3, "lowest_plasma_frequency_eV": 3.68, "highest_plasma_frequency_eV": 3.84, "resistivity_times_mean_free_path_along_best_axis_1e-16_ohm_m2": 11.7, "resistivity_times_mean_free_path_along_worst_axis_1e-16_ohm_m2": 12.6}, "structure": {"cell": {"a": 4.058, "b": 5.615, "c": 8.15}, "sites": [["Zr", "4i", 0, 0, 0.2981], ["Ti", "2b", 0, 0.5, 0.5], ["Ir", "4g", 0, 0.2632, 0]], "relaxed_in": "r²SCAN", "starting_structure": "a calculated one from the Alexandria database"}, "ground_state": {"method": "r²SCAN", "program": "dft", "energy_above_hull_meV_per_atom": 64, "magnetic_order": "none"}, "notes_on_the_results": {"notes": ["The plasma frequency is 3.84 eV along b, 3.70 along c and 3.68 along a, with a root mean square of 3.74. On their own k-mesh, these sums have 0.94 states per eV and atom at the Fermi level.", "The resistivity times λ is 11.7 × 10⁻¹⁶ Ω m² along b, 12.5 along a and 12.6 along c, with a harmonic mean of 12.3."]}, "run_times": {"this_property": ["r²SCAN single point with band energies, 5 runs (5 atoms, 576 k-points): from 17 s (bands at 152 k-points) to 22 s (bands at 320 k-points) on 4 vCPUs (AMD EPYC), summing to 93 s.", "r²SCAN single point with band energies, 3 runs (5 atoms, 576 k-points): from 11 s (bands at 1,024 k-points) to 13 s (bands at 1,162 k-points) on 16 vCPUs (AMD EPYC), summing to 36 s.", "BoltzTraP2, band interpolation and Boltzmann transport, 4 runs (5 atoms, 5 bands): from 3 s (152 irreducible k-points) to 30 s (2,325 irreducible k-points) on 4 vCPUs (AMD EPYC), summing to 45 s.", "Together these used 19 vCPU-minutes."]}}